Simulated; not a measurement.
{"what": "the F 1s, Ti 2p and N 1s XPS lines at a defect", "defect": "interstitial F", "place": "2.3 Å inside the electrode from interface 1", "stack": "amorphous HfO₂ between TiN(001) electrodes with 5.2 more O per nm²", "series": ["XPS lines: Interstitial F, in a stack of amorphous HfO₂ between TiN(001) electrodes with 5.2 more O per nm², by its depth"], "model": "The clean cell has 301 atoms and an area of 116 Å², with sides of 10.8 and 10.8 Å. It repeats the electrode and the oxide with no vacuum, so it's a shorted capacitor with two interfaces, whose outer planes of metal are 20.0 Å apart. The electrode is 5 atomic planes of rock-salt TiN(001). It has r²SCAN's lattice. The oxide has 6 O atoms beyond its formula for each interface. So thin a glass lies partly in layers along the electrodes. In r²SCAN this glass's bands lie about 0.3 eV higher in its middle than near its faces, which a charged defect feels. The learned potential PET-MAD melted the oxide and cooled it over 19 ps to its bulk's density, with springs that kept the electrode whole and the layers from mixing. r²SCAN took the lowest of 3 such stacks, tried 14 local disturbances on it (none of the last round lowered it by over 0.06 eV), and relaxed its atoms and period. It is one model, and a real interface has many structures. A barrier comes from a straight line through the oxide's inner potentials, extended towards the metal, though in a glass they can bend. ", "method": "XPS binding energies by ΔSCF in VASP 6.6.1, with plane waves to 420 eV and PAW potentials, in the meta-GGA r²SCAN, the meta-GGA LAK and the GGA PBEsol, each self-consistent. A binding energy is the total energy with one core electron taken from one atom, less the ground state's, with the atoms held. The valence electrons relax about the hole. The hole is spherical and has no spin, and the other core electrons are frozen, so there are no multiplets, spin–orbit splittings, satellites or widths. The structures were relaxed beforehand in our DFT code's r²SCAN. The runs have the one k-point (¼, ¼, 0), 0.2 eV of Gaussian smearing and no spin. The electron goes to the Fermi level, so the cell stays neutral. The hole's periodic images are removed by this study's own model of a Gaussian charge between grounded plates, with the oxide's calculated optical permittivity. The metal's electrons screen the hole, partly on its own atom, whose gain is counted in the bands within about 1 eV of the Fermi level. Holes are made only in the metal and within about 5.5 Å of it, since in so small a cell a further one and its images can pull the oxide's conduction band down to the Fermi level. The defect has the lowest form that a search found near its site, from starts that were built by rule or proposed by learned potentials. It's named as it was built, and its bonds show what it became. Only a few of the added and near atoms have a hole. Most near ones were picked for a bond to an added atom or for the largest change of their potential in our DFT code, so they aren't typical. The Fermi level sets its charge. Its own images are removed by that model too, with the static permittivity and a charge that is fitted to the far atoms' levels. The PAW files are F, Hf_sv_GW, N, O and Ti_sv. Where mixing didn't settle, a run went on by direct minimisation, and any error from FEXCP is that first try's.", "known_errors": "Against measurements, this study's HSE06 values (r²SCAN's at metals) were off on average by 0.32 eV (28.4%) in 55 shifts of atoms at interfaces or defects (with the right sign in 50 of the 51 of 0.3 eV or more), 0.33 eV (12.1%) in 16 shifts between layers (with the right sign in 16 of the 16 of 0.3 eV or more) and 0.42 eV (42% of a typical shift of 1 eV) in 38 lines counted from another element's or from a metal's Fermi level. Our marks are 25% with nine right signs in ten for each of the first two groups, and 0.5 eV for the third. By those, the first misses. Without GeO₂'s values, whose miss led us to change Ge's PAW file, the first group was 0.29 eV (26.6%) off, and the first misses. 49 more measured values have no calculated one. A measured peak's assignment to a bonding is itself often inferred, and some were measured on another shell, as Ga's and Ge's 3d. As a test of the frozen core, HSE06's shifts between gas molecules were set against all-electron ΔSCF in PySCF: F 1s was, on average over 9 shifts, 0.05 eV (3%) off, mostly too large; Ti 2p was, in one shift, 0.29 eV (7%) too large; N 1s was, on average over 5 shifts, 0.07 eV (2%) off. The oxide's binding energies include this model's interface dipole, and are probably too high: against 18 measurements, such stacks' barriers for electrons in our DFT code's HSE06 were 0.8 eV off on average (25%) with oxidised interfaces and 1.3 eV (42%) with stoichiometric ones, mostly too low. In r²SCAN, in two stacks on Ru, a 4 × 4 mesh of k-points lowered the metal's line by 0.12 to 0.13 eV, which can be most of a metal atom's shift, and six of the oxide's by up to 0.06 eV (6% of a shift of 1 eV). In four stacks, twice the area moved eight of the oxide's lines by −0.07 to +0.12 eV. It raised most those whose hole draws part of an electron into the oxide, as happens where the barrier is low. ", "notes": ["With the defect, N82 lies 2.4 Å from its own site in the clean stack; the added F302 has taken the site of N82; 13 bonds beyond the defect's own atoms have formed or broken, so the changes include a rearrangement of the stack.", "In r²SCAN this glass's bands lie about 0.3 eV higher in its middle than near its faces, which a charged defect feels. "], "conventions": "A shift is positive where the binding energy is higher, and counts from a layer's mean line in the clean stack: Ti 2p and N 1s from that of the electrode. A mean line is that of the layer's regular inner atoms, with their mean initial state and the mean screening of up to three of them. In the oxide they are those 3 to 5.5 Å from the metal, which screens them more than it would a thick film, and so unevenly that this zero is uncertain by a few tenths of an eV. A shift's initial-state part is that of the core's Kohn–Sham level in the ground state, and its final-state part is the rest, which comes from how the hole is screened. Each binding energy is calculated as a difference from the same line in a gas, and put on an absolute scale by the measured F 1s at 694.23 eV in HF (as given in Huang, J. Chem. Theory Comput., 20, 7990, 2024), Ti 2p₃/₂ at 465.4 eV in TiCl₄ (as given in Kahk, Faraday Discuss., 236, 364, 2022) and N 1s at 405.56 eV in NH₃ (as given in Huang, J. Chem. Theory Comput., 20, 7990, 2024). A shift uses no measured value. Bader charges are our DFT code's, in r²SCAN, without the hole. Atoms keep their numbers in the clean stack. A depth counts from the plane that divides two layers, which an interface's own atoms can lie on either side of. Added atoms follow the last. A change is an atom's binding energy with the defect, less its own in the clean stack. Places in Å count from the defect's centre, with z across the layers.", "mean_lines_of_the_clean_stack": [{"line": "Ti 2p", "layer": "electrode", "inner_atoms": 13, "of_which_a_hole_counts_in_the_mean": 1, "shift_eV": "the zero", "Ti 2p₃/₂ binding energy from the Fermi level, eV": {"r²SCAN": 455.06, "LAK": 454.93, "PBEsol": 455.51}, "standard_deviation_of_their_initial_state_shifts_in_PBEsol_eV": 0.03}, {"line": "N 1s", "layer": "electrode", "inner_atoms": 13, "of_which_a_hole_counts_in_the_mean": 1, "shift_eV": "the zero", "N 1s binding energy from the Fermi level, eV": {"r²SCAN": 397.29, "LAK": 397.24, "PBEsol": 397.5}, "standard_deviation_of_their_initial_state_shifts_in_PBEsol_eV": 0.02}], "the_same_atoms_in_the_clean_stack": [{"atom": "Ti64", "place": "4.3 Å into the electrode from the electrode's outer plane at interface 2", "bonds_angstrom": {"N59": 2.105, "N60": 2.118, "N54": 2.12, "N70": 2.121, "N30": 2.133, "N82": 2.166}, "bader_charge": 1.81, "Ti 2p shift, eV": {"r²SCAN": -0.01, "LAK": -0.01, "PBEsol": 0.0}, "parts_of_PBEsol's_shift_eV": {"initial_state": 0.01, "final_state": -0.01}, "Ti 2p₃/₂ binding energy from the Fermi level, eV": {"r²SCAN": 455.05, "LAK": 454.92, "PBEsol": 455.5}}, {"atom": "N82", "place": "2.2 Å into the electrode from the electrode's outer plane at interface 1", "bonds_angstrom": {"Ti86": 2.095, "Ti93": 2.096, "Ti102": 2.105, "Ti94": 2.106, "Ti64": 2.166, "Ti116": 2.359}, "bader_charge": -1.78, "N 1s shift, eV": {"r²SCAN": -0.35, "LAK": -0.38, "PBEsol": -0.32}, "parts_of_PBEsol's_shift_eV": {"initial_state": -0.25, "final_state": -0.07}, "N 1s binding energy from the Fermi level, eV": {"r²SCAN": 396.93, "LAK": 396.86, "PBEsol": 397.17}}], "with_the_defect": [{"place": "2.3 Å into the electrode from the electrode's outer plane at interface 1", "new_bonds_angstrom": {"Ti64–F302": 2.17, "N82–N111": 1.34, "N82–Ti123": 2.01, "Ti86–F302": 2.21, "Ti93–F302": 2.38, "Ti94–F302": 2.32, "Ti102–F302": 2.28, "O152–Hf256": 2.5, "Hf159–O175": 2.72, "O183–Hf273": 2.53, "Hf266–O268": 2.66}, "broken_bonds_angstrom": {"Ti64–N82": 4.46, "N82–Ti86": 4.26, "N82–Ti94": 3.12, "N82–Ti102": 3.52, "N111–Ti116": 2.89, "N111–Ti123": 2.8, "O152–Hf218": 3.16}, "atoms_with_a_hole": [{"atom": "F302", "which": "added", "place": "2.3 Å into the electrode from the electrode's outer plane at interface 1", "bonds_angstrom": {"Ti64": 2.17, "Ti86": 2.214, "Ti102": 2.279, "Ti94": 2.321, "Ti93": 2.381}, "bader_charge": -0.88, "F 1s binding energy from the Fermi level, eV": {"r²SCAN": 686.41, "LAK": 686.62, "PBEsol": 686.14}}, {"atom": "Ti64", "which": "bonded to the added F", "place": "4.1 Å into the electrode from the electrode's outer plane at interface 2", "bonds_angstrom": {"N30": 2.004, "N59": 2.095, "N70": 2.113, "N60": 2.124, "N54": 2.133, "F302": 2.17}, "bader_charge": 1.8, "Ti 2p shift, eV": {"r²SCAN": -0.1, "LAK": -0.1, "PBEsol": -0.1}, "parts_of_PBEsol's_shift_eV": {"initial_state": -0.06, "final_state": -0.04}, "Ti 2p₃/₂ binding energy from the Fermi level, eV": {"r²SCAN": 454.96, "LAK": 454.83, "PBEsol": 455.41}, "change_eV": {"r²SCAN": -0.09, "LAK": -0.09, "PBEsol": -0.09}, "parts_of_PBEsol's_change_eV": {"initial_state": -0.07, "final_state": -0.02}}, {"atom": "N82", "which": "2.6 Å from the defect's centre", "place": "0.3 Å into the electrode from the electrode's outer plane at interface 1", "bonds_angstrom": {"N111": 1.344, "Ti116": 1.94, "Ti93": 1.995, "Ti123": 2.009}, "bader_charge": -0.94, "N 1s shift, eV": {"r²SCAN": 0.11, "LAK": 0.08, "PBEsol": 0.1}, "parts_of_PBEsol's_shift_eV": {"initial_state": -0.12, "final_state": 0.22}, "N 1s binding energy from the Fermi level, eV": {"r²SCAN": 397.4, "LAK": 397.32, "PBEsol": 397.6}, "change_eV": {"r²SCAN": 0.47, "LAK": 0.46, "PBEsol": 0.43}, "parts_of_PBEsol's_change_eV": {"initial_state": 0.13, "final_state": 0.3}}], "near_atoms_angstrom": {"F302": [0.0, 0.0, 0.0], "Ti64": [0.02, -0.1, -2.17], "Ti86": [-0.43, 2.17, 0.1], "Ti102": [2.25, 0.32, 0.17], "Ti94": [-2.26, -0.49, 0.16], "Ti93": [0.51, -2.31, 0.25], "N82": [-0.03, -1.61, 2.03], "N54": [-0.4, 1.98, -1.98], "Ti116": [-0.19, 0.15, 2.85], "N60": [-2.06, -0.5, -1.95], "N70": [2.08, 0.32, -1.98], "N92": [1.66, 2.36, 0.13], "N59": [0.42, -2.15, -1.95], "N83": [-2.47, 1.58, 0.13], "N122": [2.03, 0.3, 2.19], "N106": [-0.4, 2.02, 2.21], "N99": [2.51, -1.74, 0.06]}, "PBEsol's initial-state changes of the near atoms' lines, with no hole, eV": {"Ti64 2p": -0.07, "Ti86 2p": -0.04, "Ti102 2p": 0.06, "Ti94 2p": 0.0, "Ti93 2p": -0.03, "N82 1s": 0.13, "N54 1s": 0.05, "Ti116 2p": -0.38, "N60 1s": 0.05, "N70 1s": 0.05, "N92 1s": 0.03, "N59 1s": -0.02, "N83 1s": 0.04, "N122 1s": 0.01, "N106 1s": 0.03, "N99 1s": -0.1}}], "agreement_of_the_functionals_on_the_changes": {"margin": 0.1, "all methods": {"on_each_atom's_sign": {"agree": 1, "disagree": 0, "too_close_to_tell": 1}, "on_each_pair's_order": {"agree": 1, "disagree": 0}}, "LAK against r²SCAN": {"on_each_atom's_sign": {"agree": 1, "disagree": 0, "too_close_to_tell": 1}, "on_each_pair's_order": {"agree": 1, "disagree": 0}, "mean_difference": -0.005, "mean_absolute_difference_as_percent_of_the_mean_size": 1.8, "mean_absolute_difference_in_changes_between_atoms_as_percent_of_their_mean_size": 1.8}, "PBEsol against r²SCAN": {"on_each_atom's_sign": {"agree": 1, "disagree": 0, "too_close_to_tell": 1}, "on_each_pair's_order": {"agree": 1, "disagree": 0}, "mean_difference": -0.02, "mean_absolute_difference_as_percent_of_the_mean_size": 7.1, "mean_absolute_difference_in_changes_between_atoms_as_percent_of_their_mean_size": 7.1}}, "median minutes for one hole on 32 CPUs, with each functional starting from the last one's orbitals": {"PBEsol": 14.4, "r²SCAN": 13.7, "LAK": 10.7}, "run_times": ["single points of the ground state in VASP, in PBEsol, then r²SCAN, then LAK, 2 runs (301 to 302 atoms): 1,752 to 3,814 s each on 32 vCPUs (AMD EPYC).", "single points with a core hole in VASP, in PBEsol, then r²SCAN, then LAK, 7 runs (301 to 302 atoms): 1,998 to 3,646 s each on 32 vCPUs (AMD EPYC, Intel Xeon)."]}